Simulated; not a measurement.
{"formula": "BaSr2GaO4F", "space_group": "I4/mcm", "property": "point defect", "of": {"defect": "Cl on O's site"}, "method": {"name": "DD-RSH-CAM supercell at one k-point, with the atoms held where r²SCAN left them after a search in PBEsol, and corrected for its size", "program": "VASP 6.6.1, with our DFT code for the band gap and the permittivities, and pydefect 0.10.1 for the correction", "known_error": "Seventeen donors' levels were 0.19 eV from measured ones on average, but the six deeper than 0.1 eV were 0.4 off and the worst 1.7."}, "notes": ["Charges from +1 to −1 were calculated, in a supercell of 72 atoms whose images lie 9.8 Å apart. There, at one mean-value k-point, away from Γ, VASP relaxed ten defect structures with PBEsol, and then, with r²SCAN, the best at each charge that the defect held. A relaxation stops, often at its first step in the second functional, once it is predicted to gain under 4 meV more in the first or 8 meV in the second, and that gain is counted. One that runs out of steps may have up to 50 meV left. The size correction (after Kumagai and Oba) uses a static permittivity of 13.5 to 14.7 by axis.", "VASP then ran DD-RSH-CAM on four of the defect's structures and on the perfect cell, with the atoms held. Those are the states that were stable in r²SCAN or might become so, and the hybrid hasn't tested any other charge. The valence-band top is the perfect cell's highest level, moved by r²SCAN's step from its k-point to the true top, and the gap of 7.4 eV is DD-RSH-CAM's by our DFT code. DD-RSH-CAM's share of exact exchange falls from 100% at short range to 29% at long range, which is the inverse of the crystal's electronic permittivity, and is half way between at 0.3 Å.", "Only the nearest neighbours are listed, so longer bonds may be left out.", "In our tests on nine oxides of Zn, Cd or main-group metals, DD-RSH-CAM's gap was always wider than the measured one, by 0.7 eV on average. So this gap may be too wide, and levels may lie nearer one edge or both than is given.", "The remaining notes are on the crystal's structure and ground state.", "The gap in r²SCAN is typically 20 to 30% too narrow, by our tests."], "caution": "Some of these results are doubtful; see the notes after them.", "structure": {"cell": {"a": 6.904, "c": 11.427}, "sites": [["Ba", "4a", 0, 0, 0.25], ["Sr", "8h", 0.1676, 0.6676, 0], ["Ga", "4b", 0, 0.5, 0.25], ["O", "16l", 0.1432, 0.6432, 0.3577], ["F", "4c", 0, 0, 0]], "relaxed_in": "r²SCAN", "starting_structure": "a calculated one from the Materials Cloud three-dimensional crystals database, as copied in the data set Massive Atomic Diversity"}, "values": {"host_band_gap_eV": 7.43, "stable_charges": [1, -1], "further_charges_may_be_stable": true, "transition_levels": [{"charges": "+1/-1", "above_valence_band_eV": 6.3, "below_conduction_band_eV": 1.13}]}, "ground_state": {"method": "r²SCAN", "program": "our DFT code", "energy_above_hull_meV_per_atom": 0, "magnetic_order": "none"}, "notes_on_the_results": {"notes": ["As the Fermi level rises through the gap, the defect's charge goes from +1 to −1. (+1/−1) lies 6.30 eV above the valence-band top and 1.13 eV below the conduction-band bottom. It takes more than one electron at once, but there the charge 0 lies 0.04 eV higher, so near that a negative U isn't shown.", "Counting from the valence-band top, the study from r²SCAN's energies, in HSE06's gap of 5.7 eV, has (+1/0) at 4.40 eV; (0/−1) unsettled at 5.48 eV. That puts (+1/0) 1.33 eV below HSE06's conduction-band bottom. That study's energy at a charge of 0 isn't plain r²SCAN's, whose self-interaction tends to spread a carrier. The trapped electron's energy is taken from its orbital, as calculated in the same structure without that carrier. Not all of that study's levels are settled.", "At a charge of +1, it has 1 Ga at 2.31 Å, 3 Sr at 2.73 to 2.99 Å and 2 Ba at 3.01 Å, where O had 1 Ga at 1.86 Å, 3 Sr at 2.46 to 2.70 Å and 2 Ba at 2.93 Å, and lies 0.3 Å off the site. At a charge of −1, it has 1 Ga at 2.63 Å, 3 Sr at 2.67 to 2.90 Å, 4 O at 2.87 to 3.13 Å, 2 Ba at 2.98 Å and 2 F at 3.14 Å, where O had 1 Ga at 1.86 Å, 3 Sr at 2.46 to 2.70 Å, 4 O at 2.80 to 3.23 Å, 2 Ba at 2.93 Å and 2 F at 3.11 Å, and one Ga atom has moved 0.7 Å away from the defect's site.", "With self-interaction taken out, the study in r²SCAN traps an electron 1.33 eV from the conduction-band bottom, at a charge of 0. Methods can differ by half an eV or more on such a carrier, even on one structure."]}, "run_times": {"this_property": ["Our DFT code, r²SCAN DFPT permittivity and Born charges with their ground state (18 atoms, 32 k-points, further k-points of its own for the field's response): 11 s on 16 vCPUs (AMD EPYC).", "Our DFT code, RPA@r²SCAN dielectric matrix at one q-point with its ground state (18 atoms, 4 k-points, 1,136 empty bands, 150 eV screening cutoff): 35 s on 16 vCPUs (AMD EPYC).", "Our DFT code, DD-RSH-CAM single point (18 atoms, 3×3×3 k-mesh): 36 s on 16 vCPUs (AMD EPYC).", "Our DFT code, DD-RSH-CAM's screened stand-in single point with band energies (18 atoms, 3×3×3 k-mesh, bands at 1 k-point): 44 s on 16 vCPUs (AMD EPYC).", "Our DFT code, r²SCAN single point (18 atoms, 32 k-points): 5 s on 4 vCPUs (Intel Xeon 6975P-C).", "Our DFT code, HSE06 single point with band energies (18 atoms, 3×3×3 k-mesh, bands at 1 k-point): 40 s on 16 vCPUs (AMD EPYC).", "Our DFT code, r²SCAN single point with band energies (18 atoms, 75 k-points, bands at 4 k-points): 12 s on 4 vCPUs (AMD EPYC).", "Our DFT code, r²SCAN DFPT Γ-point phonons, permittivity and Born charges with their ground state (18 atoms, 32 k-points, further k-points of its own for the field's response): 28 s on 16 vCPUs (AMD EPYC).", "pydefect, finite-size charge corrections, 16 runs: 2 to 3 s each on 4 vCPUs, summing to 35 s.", "Its runs, timed or not, include those on the perfect crystal, and the semilocal search for the defect's structures."]}}